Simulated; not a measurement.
{"formula": "KCu2(SO4)2(OH)2", "space_group": "C2/m", "property": "relaxed structure and formation energy", "method": {"name": "r²SCAN", "program": "dft", "known_error": "On oxides and halides in our tests, it missed measured formation enthalpies by 0.07 eV per atom and volumes by 1% on average. Its competing phases and elements may have used any of our builds. Put on one zero, their energies agreed within 0.13 meV per atom in nine of ten, but about one magnetic run in fifty ended in another state."}, "notes": ["A learned potential took the relaxation's first steps, and DFT finished it. No distortion of lower symmetry was looked for, except any that an order of spins or orbitals brings, so the crystal may be unstable against one.", "The hull is built from a list of measured and predicted phases of these elements, in the same method. Most of those were relaxed by a learned potential and then loosely by DFT, which in a few left the potential's cell as it was.", "In our tests the cohesive energies of 22 transition metals missed by 0.4 eV per atom on average, and a compound carries its elements' errors in proportion.", "A label such as O1 counts that element's sites, in the structure's order.", "Our list of phases has no other structure of this formula, so none was compared.", "r²SCAN can choose the wrong magnetic order, or give one to a crystal that really has none."], "caution": "Some of these results are doubtful; see the notes after them.", "structure": {"cell": {"a": 9.192, "b": 6.201, "c": 7.852, "beta": 119.89}, "sites": [["K", "2a", 0, 0, 0], ["Cu", "4f", 0.25, 0.25, 0.5], ["H", "4i", 0.206, 0, 0.6952], ["S", "4i", 0.425, 0, 0.2126], ["O", "4i", 0.1687, 0, 0.5553], ["O", "4i", 0.3182, 0, 0.0007], ["O", "4i", 0.327, 0, 0.3138], ["O", "8j", 0.0342, 0.3013, 0.2697]], "relaxed_in": "r²SCAN", "before_relaxation": {"source": "a calculated one from the Materials Project", "space_group": "C2/m", "cell": {"a": 9.317, "b": 6.331, "c": 8.03, "beta": 119.74}, "sites": [["K", "2a", 0, 0, 0], ["Cu", "4f", 0.25, 0.25, 0.5], ["H", "4i", 0.1954, 0, 0.6888], ["S", "4i", 0.4246, 0, 0.2174], ["O", "4i", 0.1696, 0, 0.5537], ["O", "4i", 0.3208, 0, 0.0087], ["O", "4i", 0.3245, 0, 0.3134], ["O", "8j", 0.0324, 0.3029, 0.2742]]}}, "values": {"formation_energy_eV_per_atom": -1.295, "energy_above_hull_meV_per_atom": 32, "cohesive_energy_eV_per_atom": 4.1, "band_gap_eV": 0.61, "gap_is_direct": false, "least_direct_gap_eV": 0.77, "density_g_per_cm3": 3.36, "volume_Å3_per_atom": 11.41, "magnetic_order": "ferromagnetic", "kind_of_order_is_decided_in_this_method": false, "net_moment_μB_per_formula_unit": 1.0, "dimensions_of_bonding": 3, "is_polar": false, "nearest_neighbours_Å": {"H–O": 0.97, "S–O": 1.45, "Cu–O": 1.86, "K–O": 2.72}, "neighbours": {"K": "8 O (4 at 2.72, 2 at 2.78 and 2 at 2.92 Å) [4 more O at 3.52 Å]", "Cu": "6 O (2 at 1.86, 2 at 1.93 and 2 at 2.46 Å) [CuO₆ octahedron, uneven bonds, angles 83 to 97°]", "H": "1 O at 0.97 Å, facing 1 O at 2.09 Å (O–H···O 172°)", "S": "4 O (1 at 1.45, 1 at 1.47 and 2 at 1.51 Å)", "O1": "1 H at 0.97 Å and 2 Cu at 1.86 Å (Cu–O–Cu 113°)", "O2": "1 S at 1.45 Å and 1 K at 2.92 Å", "O3": "1 S at 1.47 Å, 2 Cu at 2.46 Å and 1 K at 2.78 Å", "O4": "1 S at 1.51 Å, 1 Cu at 1.93 Å (S–O–Cu 129°) and 1 K at 2.72 Å"}, "shortest_distances_of_other_pairs_Å": {"Cu–Cu": 3.1, "K–Cu": 3.76}, "lowest_mixture_of_other_formulas": [{"formula": "KCu2(SO4)2(OH)·H2O", "space_group": "Cm", "share_of_atoms": 0.706, "formation_energy_eV_per_atom": -1.347, "structure_is_from": "the Materials Project"}, {"formula": "K2Cu3O(SO4)3", "space_group": "C2/c", "share_of_atoms": 0.206, "formation_energy_eV_per_atom": -1.475, "structure_is_from": "the Materials Project"}, {"formula": "CuSO4", "space_group": "Pnma", "share_of_atoms": 0.059, "formation_energy_eV_per_atom": -1.219, "structure_is_from": "the Materials Project"}, {"formula": "O2", "space_group": "C2/m", "share_of_atoms": 0.029, "formation_energy_eV_per_atom": -0.028, "structure_is_from": "the Materials Project"}], "energy_above_that_mixture_meV_per_atom": 32}, "notes_on_the_results": {"notes": ["The formation energy is relative to bcc K, fcc Cu, H₂ molecules, orthorhombic S₈ and O₂ molecules.", "The magnetic order is undecided, since an order that lay near or below parallel spins in rougher runs has no final run on this structure.", "A distortion to a lower symmetry strains the crystal by up to 2.0% and shifts atoms by up to 0.08 Å, which is averaged out in the structure that is given. Before that averaging, half of Cu has 6 O (2 at 1.90, 2 at 1.99 and 2 at 2.45 Å) and half has 6 O (2 at 1.83, 2 at 1.87 and 2 at 2.48 Å).", "The band gap is indirect, from the zone-boundary point k = (1, 0, −0.5) to the zone-boundary point k = (0.5, 0.5, 0). Both edges of the gap belong to the majority spin. The least direct gap within one spin lies at a point near k = (0.69, 0.42, −0.5). Here k is in the reciprocal axes of the conventional cell.", "Without a U, the gap in r²SCAN of a compound with moments on an open d shell can be several times too narrow."]}, "run_times": {"relaxation_and_ground_state": ["r²SCAN single point, 3 runs (17 atoms): from 13 s (144 k-points, light settings) to 5.2 min (210 k-points, spin-polarised) on 4 vCPUs, summing to 5.7 min.", "r²SCAN single point, 17 runs (spin-polarised): from 10 s (17 atoms, 144 k-points, light settings) to 80 s (34 atoms, 256 k-points) on 16 vCPUs (AMD EPYC), summing to 6.8 min.", "r²SCAN relaxation, 8 runs (spin-polarised): from 36 s (17 atoms, 192 k-points, 7 steps) to 11 min (34 atoms, 256 k-points, 2 steps) on 16 vCPUs, summing to 29 min.", "r²SCAN single point (17 atoms, 144 k-points, spin-polarised, light settings): 37 s on 16 vCPUs (AMD EPYC).", "r²SCAN single point with band energies (17 atoms, 210 k-points, bands at 368 k-points, spin-polarised): 6.4 min on 16 vCPUs (Intel Xeon).", "r²SCAN single point with band energies, 2 runs (17 atoms, 210 k-points, spin-polarised): 4.0 min (bands at 15 k-points) and 5.1 min (bands at 68 k-points) on 4 vCPUs (Intel Xeon).", "Together these used 12 vCPU-hours."]}}